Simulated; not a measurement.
{"formula": "NH4VO3", "space_group": "Pbcm", "property": "Bader charges", "method": {"name": "r²SCAN+rVV10, with Bader's analysis of the density", "program": "our DFT code", "known_error": "In our tests on over 100 crystals, our DFT code's and VASP's mean charges of an element differed by 0.01 e in the median, and by about 0.3 e at most, in perchlorates, where our DFT code's match a calculation with all the electrons."}, "notes": ["Sites are numbered by element in the order of the structure's list, and are given only where an element's atoms differ by 0.05 e or more.", "A Bader charge is not an oxidation state: in a salt it's usually smaller, and in an alloy it also counts how the atoms share the space.", "Our own script averages the atoms' charges, and gives any maximum of the density on a bond between two like atoms of a non-metal or metalloid to those atoms.", "The remaining notes are on the crystal's structure and ground state.", "In our tests on thirteen oxides of pentavalent V, the gap in r²SCAN was from 13% narrower than the measured one to 30% wider, and more often wider."], "structure": {"cell": {"a": 4.764, "b": 11.743, "c": 5.77}, "sites": [["N", "4d", 0.0616, 0.0853, 0.25], ["H", "4d", 0.1108, 0.5309, 0.25], ["H", "4d", 0.2495, 0.0399, 0.25], ["H", "8e", 0.0558, 0.1367, 0.1067], ["V", "4d", 0.4572, 0.8263, 0.25], ["O", "4c", 0.423, 0.25, 0], ["O", "4d", 0.1147, 0.8291, 0.25], ["O", "4d", 0.4319, 0.4599, 0.25]], "relaxed_in": "r²SCAN+rVV10", "starting_structure": "a calculated one from the Materials Project"}, "values": {"mean_charges_e": {"N": -1.19, "H": 0.51, "V": 2.25, "O": -1.03}, "charges_of_unlike_sites_e": {"O1": -1.12, "O2": -0.96, "O3": -1.0}, "mean_basin_volumes_Å3": {"N": 14.7, "H": 2.4, "V": 7.6, "O": 16.3}}, "ground_state": {"method": "r²SCAN+rVV10", "program": "our DFT code", "energy_above_hull_meV_per_atom": 0, "magnetic_order": "none"}, "run_times": {"this_property": ["Our DFT code, r²SCAN+rVV10 single point with Bader charges (36 atoms, 120 k-points): 12 s on 16 vCPUs (AMD EPYC)."]}}